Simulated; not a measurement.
{"formula": "Bi2ZnS4", "space_group": "Fd-3m", "property": "spin–orbit splittings at the band edges", "method": {"name": "r²SCAN with spin–orbit coupling", "program": "dft", "known_error": "In our tests on 11 semiconductors with no atom heavier than tellurium, r²SCAN's split-off energies were typically 5% under the measured ones (in Carrier and Wei, arXiv:cond-mat/0403409), while its gaps are usually too narrow, and its spin splittings have had only one test against measurement (Sakano et al., arXiv:1205.3005)."}, "notes": ["The bands, and so the gap, were made self-consistent with spin–orbit coupling, with no atom moved.", "The crystal has an inversion, which with time reversal keeps every level twofold, so no band's spins are split.", "The remaining notes are on the crystal's structure and ground state.", "Without spin–orbit coupling, the gap in r²SCAN+rVV10 of a compound of Pb, Bi or Po can be far wider than the real one, as it is in PbTe and Bi₂Te₃.", "With spin–orbit coupling a gap in r²SCAN+rVV10 is usually too narrow, so it needn't be nearer the real one than the gap without."], "caution": "The crystal's structure or ground state is in some doubt; see the notes after the results.", "structure": {"origin_choice": 2, "cell": {"a": 11.141}, "sites": [["Bi", "16c", 0, 0, 0], ["Zn", "8b", 0.375, 0.375, 0.375], ["S", "32e", 0.2522, 0.2522, 0.2522]], "relaxed_in": "r²SCAN+rVV10", "starting_structure": "a calculated one from the Alexandria database"}, "values": {"r²SCAN_gap_without_the_coupling_eV": 0.59, "r²SCAN_gap_with_the_coupling_eV": 0.49, "valence_top_at": "X", "conduction_bottom_at": "Γ", "valence_spin_splitting_meV": 0, "valence_spin_splitting_coefficient_α_eV_Å": 0, "conduction_spin_splitting_meV": 0, "conduction_spin_splitting_coefficient_α_eV_Å": 0}, "ground_state": {"method": "r²SCAN+rVV10", "program": "dft", "energy_above_hull_meV_per_atom": 91, "magnetic_order": "none"}, "notes_on_the_results": {"notes": ["Without the coupling, neither edge is a threefold level that lies clear of the other bands, so no split-off energy is given.", "The remaining notes are on the crystal's structure and ground state.", "Another structure of this formula, one built by analogy with a form of Bi₂HgS₄, in space group C2/m, lies 26 meV per atom below the crystal."]}, "run_times": {"this_property": ["r²SCAN single point, 2 runs (14 atoms): 5 s (3×3×3 k-mesh) and 6 s (5×5×5 k-mesh) on 4 vCPUs (AMD EPYC).", "r²SCAN single point with band energies, 2 runs (14 atoms, 4×4×4 k-mesh): 9 s (bands at 12 k-points) and 14 s (bands at 33 k-points) on 4 vCPUs (AMD EPYC).", "r²SCAN+SOC single point with band energies (14 atoms, 4×4×4 k-mesh, with a search for the band edges over many further k-points): 10 s on 16 vCPUs (AMD EPYC).", "Together these used 4.9 vCPU-minutes."]}}